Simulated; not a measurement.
{"formula": "C17H13ClO2", "space_group": "P2_1", "property": "refractive index and optical absorption", "method": {"name": "r²SCAN+rVV10 by independent particles, moved to HSE06's gap, without excitons, local fields, phonons or spin–orbit coupling", "program": "dft", "known_error": "In our tests on three crystals of molecules or rare-gas atoms the refractive index was 6 to 9% too high, partly because their relaxed cells are denser than the measured ones."}, "notes": ["Local fields, which are strong in a molecule or a molecular ion, would lower the index most along its bonds, and can halve the birefringence, though they hardly changed a carbonate's.", "The onsets rest on HSE06's gap, which is too narrow in such crystals, and leave out excitons, which lower a real edge and so take back much of that error, or reverse it. In our two tests, that gap lay 0.3 and 0.4 eV above the measured edge of absorption.", "Coordinates of k are in the reciprocal axes of the conventional cell.", "The remaining notes are on the crystal's structure and ground state.", "In a crystal of molecules, the gap in r²SCAN+rVV10 was typically 35 to 45% narrower than by G₀W₀ in our tests."], "values": {"refractive_index_at_long_wavelengths": 1.79, "electronic_permittivity": 3.21, "refractive_index_at_589_nm": 1.84, "refractive_index_at_589_nm_by_polarisation": {"along b": 1.76, "at 35° from c": 1.78, "at 43° from a": 1.98}, "birefringence_at_long_wavelengths": 0.186, "birefringence_at_589_nm": 0.218, "abbe_number": 20, "onset_of_direct_absorption_at_1_per_μm_eV": 4.25, "onset_above_band_gap_eV": 0.05, "onset_of_direct_absorption_at_10_per_μm_eV": 4.26, "direct_absorption_at_589_nm_per_μm": 0, "efficiency_of_an_ideal_solar_cell_0.5_μm_thick_by_direct_absorption_percent": 0.0}, "structure": {"cell": {"a": 7.858, "b": 5.216, "c": 16.07, "beta": 98.08}, "sites": [["C", "2a", -0.0051, -0.0132, 0.3644], ["C", "2a", 0.0473, 0.8169, 0.4302], ["C", "2a", 0.0606, 0.3289, 0.2646], ["C", "2a", 0.0851, 0.5376, 0.8242], ["C", "2a", 0.1155, 0.1606, 0.34], ["C", "2a", 0.1337, 0.7596, 0.9655], ["C", "2a", 0.1812, 0.4959, 0.6808], ["C", "2a", 0.167, 0.5559, 0.9143], ["C", "2a", 0.1962, 0.6537, 0.7596], ["C", "2a", 0.2126, 0.7725, 0.0485], ["C", "2a", 0.2145, 0.8232, 0.4718], ["C", "2a", 0.2804, 0.3636, 0.9471], ["C", "2a", 0.2823, 0.1679, 0.3822], ["C", "2a", 0.3178, 0.3827, 0.6559], ["C", "2a", 0.325, 0.5789, 0.0793], ["C", "2a", 0.3321, 0, 0.4485], ["C", "2a", 0.3609, 0.3739, 0.0296], ["H", "2a", 0.0425, 0.1775, 0.5512], ["H", "2a", 0.0435, 0.9075, 0.941], ["H", "2a", 0.0575, 0.3361, 0.8082], ["H", "2a", 0.1388, 0.5012, 0.2636], ["H", "2a", 0.1879, 0.931, 0.0887], ["H", "2a", 0.2524, 0.6912, 0.5232], ["H", "2a", 0.3078, 0.2655, 0.5997], ["H", "2a", 0.3048, 0.2023, 0.9079], ["H", "2a", 0.3292, 0.688, 0.7866], ["H", "2a", 0.3733, 0.3048, 0.3629], ["H", "2a", 0.4442, 0.4051, 0.6917], ["H", "2a", 0.4489, 0.2242, 0.0549], ["H", "2a", 0.4623, 0.0057, 0.4815], ["O", "2a", 0.0698, 0.1859, 0.1895], ["O", "2a", 0.1139, 0.8968, 0.7405], ["Cl", "2a", 0.4259, 0.5959, 0.1829]], "relaxed_in": "r²SCAN+rVV10", "starting_structure": "a measured one from the Crystallography Open Database"}, "ground_state": {"method": "r²SCAN+rVV10", "program": "dft", "energy_above_hull_meV_per_atom": 239, "magnetic_order": "none"}, "notes_on_the_results": {"notes": ["Every transition is moved up by 0.76 eV, which makes the least direct gap 4.25 eV, as in HSE06. The band gap in HSE06 is 4.19 eV, and without phonons nothing is absorbed between the two.", "The transition across r²SCAN+rVV10's least direct gap, at the zone-boundary point k = (0, 0, 0.5), is allowed: its Kane energy 2|p|²/m is 1.47 eV, as a mean over polarisations.", "Some polarisation reaches 1 per μm at 4.25 eV, and at 4.53 eV all of them do, a spread of 0.29 eV. The first polarisation lies perpendicular to the bc plane and the last along c, 89° apart.", "Up to 11 eV, the mean ε₂, smoothed by 0.1 eV, has 5 peaks, of which the lowest in energy and the most prominent are 3.0 at 4.6 eV, 4.8 at 5.7 eV, 1.4 at 6.8 eV and 1.6 at 9.7 eV.", "The remaining notes are on the crystal's structure and ground state.", "Its volume ends 5% smaller than in the measured structure from which it began. The calculation leaves out thermal and zero-point expansion."]}, "run_times": {"this_property": ["HSE06 single point with band energies (66 atoms, 8 k-points, bands at 5 k-points): 25 s on 16 vCPUs (AMD EPYC).", "r²SCAN+rVV10 single point with independent-particle optics (66 atoms, 36 k-points, 18-point k-mesh for the optics, 259 bands, k·p interpolation between the k-points): 61 s on 16 vCPUs (AMD EPYC).", "r²SCAN+rVV10 single point with independent-particle optics (66 atoms, 36 k-points, 1 k-point for the optics, 92 empty bands): 41 s on 16 vCPUs (AMD EPYC).", "Together these used 34 vCPU-minutes."]}}